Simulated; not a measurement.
{"formula": "KBaI2Br", "space_group": "Cmcm", "property": "Bader charges", "method": {"name": "r²SCAN+rVV10, with Bader's analysis of the density", "program": "our DFT code", "known_error": "In our tests on over 100 crystals, our DFT code's and VASP's mean charges of an element differed by 0.01 e in the median, and by about 0.3 e at most, in perchlorates, where our DFT code's match a calculation with all the electrons."}, "notes": ["A Bader charge is not an oxidation state: in a salt it's usually smaller, and in an alloy it also counts how the atoms share the space.", "Our own script averages the atoms' charges, and gives any maximum of the density on a bond between two like atoms of a non-metal or metalloid to those atoms.", "The values leave out spin–orbit coupling.", "The remaining notes are on the crystal's structure and ground state.", "The gap of a halide in r²SCAN+rVV10 is typically 25 to 35% too narrow, by our tests.", "With spin–orbit coupling a gap in r²SCAN+rVV10 is usually too narrow, so it needn't be nearer the real one than the gap without."], "values": {"mean_charges_e": {"K": 0.85, "Ba": 1.52, "I": -0.78, "Br": -0.81}, "mean_basin_volumes_Å3": {"K": 23.2, "Ba": 29.1, "I": 57.6, "Br": 46.9}}, "structure": {"cell": {"a": 4.88, "b": 15.531, "c": 11.41}, "sites": [["K", "4c", 0, 0.2669, 0.25], ["Ba", "4a", 0, 0, 0], ["I", "8f", 0, 0.3526, 0.5654], ["Br", "4c", 0, 0.9094, 0.25]], "relaxed_in": "r²SCAN+rVV10", "starting_structure": "a calculated one from the Alexandria database"}, "ground_state": {"method": "r²SCAN+rVV10", "program": "our DFT code", "energy_above_hull_meV_per_atom": 85, "magnetic_order": "none"}, "run_times": {"this_property": ["Our DFT code, r²SCAN+rVV10 single point with Bader charges (10 atoms, 96 k-points): 67 s on 4 vCPUs (Intel Xeon)."]}}